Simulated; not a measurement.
{"property": "local vibrational modes of a defect", "host": "bulk 2H-WSe₂", "formula": "WSe2", "defect": "Mo on a site of W paired with an interstitial H", "symbol": "Mo_W–H_i", "charge": "+1", "space_group_of_the_host": "P6_3/mmc", "series": ["Local modes of an interstitial H paired with another defect, in bulk 2H-WSe₂", "Local modes of Mo_W–H_i in bulk 2H-WSe₂, by charge", "Local modes of Mo_W–H_i(+1) across hosts"], "method": "Every value is calculated by DFT, and not measured, in the plane-wave PAW program VASP 6.6.1, and is in the meta-GGA r²SCAN unless it's under another method's name. The cell has 72 sites, on the measured lattice (Schutte et al., Journal of Solid State Chemistry, 1987, doi:10.1016/0022-4596(87)90057-0), with one mean-value k-point, a cutoff of 500 eV and the PAW files H_GW, Mo_sv_GW, Se_GW and W_sv_GW. Its charge has a uniform background, and its forces no correction for that. Each run began with a rough one in PBEsol, from neutral atoms, whose mismatch in charge can set off a BRMIX warning there. The form and spin that it starts from were the lowest at this charge in HSE06, in a search of many sites, shapes and spins in our DFT code, on an earlier build, in which this charge is stable for some Fermi levels. That leaves out states whose carrier spreads into the host's bands. Such a search misses a lower form in about 4% of cases. r²SCAN relaxed that start, and moved the light atom (H#1) by ±0.02 Å along three axes. The other force constants began as the perfect supercell's in r²SCAN, with guessed springs for new bonds. Those that a local mode needs were then calculated, by further moves along it, until at least 95% of it lay along calculated moves. That analysis is by our own code. To compare methods, the screened hybrid HSE06 and the GGAs PBEsol and RPBE were each set to relax the defect in that cell, and to move it there along the highest of those modes, up to three (only the highest of a degenerate set), allowing for a small change in their shape. All keep that one lattice. Each method's own would change its values. There is no dispersion term, spin–orbit coupling, temperature or zero-point expansion of the lattice.", "lab_check": "For modes of H, r²SCAN passed a check against 43 measured lines, mostly stretches, in Si, Ge, III–V and II–VI compounds and oxides. Taking the anharmonic fundamental where one is given, it was 3.3% off on average and 12% at worst, and its changes between defects in one host were 15% off, with the right sign in all 61 that were over 3%. Ten of those stretches have only a harmonic value, which was 5% too high on average. With the same anharmonic shifts, HSE06 was about 4% off (mostly too high), PBEsol 6% (mostly too low) and RPBE 3%. Over both H and heavier atoms, 45 isotope shifts were 4.6% off. Most of the measured lines were read in abstracts, reviews and tables, and no mode in a gap of the host's bands was among them.", "known_error": "In 95 defects in oxides, nitrides and other crystals with wide gaps, a cell of about twice this size changed local modes by 0.5% on average and 2.6% at most, but for one that relaxed otherwise. A 2×2×2 k-mesh changed those of about 120 defects by 0.2% on average and 3% at most. Harder PAW files at 950 eV changed 115 defects' modes by 0.5% on average and 7% at most. Moving every atom changed three defects' by at most 0.2%. A mode near a band's edge can count as local in one cell and not in another, and one can be missed if it's weakly localised, above all in a gap, or if it lies mostly on a displaced neighbour. Under 1,000 cm⁻¹ HSE06's values, which come from its forces, are now and then rough. ", "definitions": "A local mode here lies outside the perfect crystal's phonon bands (over 1% above their top, or in a gap and 2.5% clear of them), and has at least 30% of its kinetic energy on the light atoms and their neighbours. The defect's other atoms may have modes of their own, which are given apart, and only where they were calculated and lie over 2% above the bands. The point group is that of the atoms within about 3 Å of the defect, to 0.05 Å. Modes that it makes degenerate are given as one, at their mean, since the cell's shape and its k-points can split them, and can lower the point group too. Wavenumbers are harmonic unless they're called anharmonic, and are for each element's commonest isotope. Whether a mode shows in infrared absorption or Raman scattering isn't calculated. A light atom's force constants and own wavenumbers are with every other atom held, along its three principal axes, and aren't lines of a spectrum. Its quartiles are those of the wavenumbers among which its kinetic energy along that axis is shared once all atoms move. Inside the host's bands these are rough, since they rest mostly on the perfect crystal's force constants, and are no sharp lines. A small v is a vacancy.", "structure_in_r²SCAN": {"shape": "One H lies between the sites, with 3 W at 1.91 Å. One Mo lies on a 6-fold site of W, with 6 Se at 2.52 to 2.53 Å. Those two atoms are 5.00 Å apart.", "point_group": "Cs", "atoms_Å": {"H#1": "0.000 0.000 0.000", "W#2": "-1.648 -0.960 0.000", "W#3": "0.005 1.911 0.000", "W#4": "1.660 -0.953 0.001", "Mo#5": "-4.906 -0.942 0.000"}, "largest_force_left_eV/Å": 0.008}, "electrons_in_r²SCAN": {"net_spin_μB": 0, "least_gap_within_one_spin_at_the_k_point_eV": 1.53, "energies_of_other_net_spins_above_it_unrelaxed_eV": {"2 μB": 1.56}}, "top_of_the_host's_phonon_bands_in_r²SCAN": "313 cm⁻¹, from the force constants of a perfect cell of 120 sites. Those lack the long-range field of the longest longitudinal optical waves, which may lie higher, or in a gap. Without that field a gap among the optical bands can also close, and a mode in it then isn't listed.", "local_modes": [{"r²SCAN_wavenumber_cm⁻¹": 1353, "degeneracy": 1, "lies": "332% above the host's phonon bands", "shares_of_its_kinetic_energy": {"H#1": 1.0}, "moves_for_a_longest_of_1": {"H#1": "0.29 -0.96 0.00"}, "changes_of_bonds_with_those_moves": {"H#1–W#2": -0.23, "H#1–W#3": 0.96, "H#1–W#4": -0.73}, "direction_of_H#1's_move": "90° from the c axis", "isotopes_in_r²SCAN": [{"change": "D in place of H at H#1", "wavenumber_cm⁻¹": 958, "shift_cm⁻¹": -394.5, "ratio_of_H's_to_D's": 1.412}], "by_method_cm⁻¹": {"r²SCAN": 1353, "HSE06": 1368, "PBEsol": 1357, "RPBE": 1350}, "methods'_range_as_%_of_their_mean": 1.3}, {"r²SCAN_wavenumber_cm⁻¹": 1346, "degeneracy": 1, "lies": "330% above the host's phonon bands", "shares_of_its_kinetic_energy": {"H#1": 1.0}, "moves_for_a_longest_of_1": {"H#1": "0.96 0.29 0.00"}, "changes_of_bonds_with_those_moves": {"H#1–W#2": 0.98, "H#1–W#3": -0.29, "H#1–W#4": -0.69}, "direction_of_H#1's_move": "90° from the c axis", "isotopes_in_r²SCAN": [{"change": "D in place of H at H#1", "wavenumber_cm⁻¹": 954, "shift_cm⁻¹": -392.6, "ratio_of_H's_to_D's": 1.412}], "by_method_cm⁻¹": {"r²SCAN": 1346, "HSE06": 1369, "PBEsol": 1350, "RPBE": 1349}, "methods'_range_as_%_of_their_mean": 1.7}, {"r²SCAN_wavenumber_cm⁻¹": 793, "degeneracy": 1, "lies": "153% above the host's phonon bands", "shares_of_its_kinetic_energy": {"H#1": 0.99}, "moves_for_a_longest_of_1": {"H#1": "0.00 0.00 1.00"}, "direction_of_H#1's_move": "0° from the c axis", "isotopes_in_r²SCAN": [{"change": "D in place of H at H#1", "wavenumber_cm⁻¹": 563, "shift_cm⁻¹": -229.7, "ratio_of_H's_to_D's": 1.408}], "by_method_cm⁻¹": {"r²SCAN": 793, "HSE06": 774, "PBEsol": 702, "RPBE": 720}, "methods'_range_as_%_of_their_mean": 12.1}], "modes_above_the_bands_on_the_defect's_other_atoms": [{"r²SCAN_wavenumber_cm⁻¹": 329, "atom_with_the_largest_share": "Mo (48%), 5.0 Å from the nearest light atom, with Se at 2.52 Å, Se at 2.52 Å, Se at 2.53 Å, Se at 2.53 Å, Se at 2.53 Å and Se at 2.53 Å"}], "light_atoms_in_r²SCAN": [{"atom": "H#1", "neighbours_Å": {"W#2": 1.907, "W#3": 1.911, "W#4": 1.914}, "principal_axes": [{"axis": "0.29 -0.96 0.00", "force_constant_eV/Å²": 6.76, "own_wavenumber_cm⁻¹": 1351, "quartiles_cm⁻¹": [1350, 1350, 1350]}, {"axis": "-0.96 -0.29 0.00", "force_constant_eV/Å²": 6.7, "own_wavenumber_cm⁻¹": 1344, "quartiles_cm⁻¹": [1350, 1350, 1350]}, {"axis": "0.00 0.00 1.00", "force_constant_eV/Å²": 2.31, "own_wavenumber_cm⁻¹": 790, "quartiles_cm⁻¹": [790, 790, 790]}], "harmonic_zero_point_energy_saved_by_D_meV": 63}], "bonds_by_method_Å": {"mean from H#1 to W#2, W#3 and W#4": {"r²SCAN": 1.911, "HSE06": 1.913, "PBEsol": 1.913, "RPBE": 1.915}}, "host_crystal": {"primitive_cell_Å": ["3.2820 0.0000 0.0000", "-1.6410 2.8423 0.0000", "0.0000 0.0000 12.9600"], "supercell_matrices": {"72 sites": [[-2, 2, 0], [-4, -2, 0], [1, 0, 1]]}}, "run_times": ["r²SCAN relaxation, force constants and local modes, in VASP, in the small cell (73 atoms): 1,417 s on 16 vCPUs (AMD EPYC).", "HSE06 relaxation and displacements, in VASP, in the small cell (73 atoms): 5,649 s on 32 vCPUs (Intel Xeon).", "PBEsol relaxation and displacements, in VASP, in the small cell (73 atoms): 630 s on 16 vCPUs (Intel Xeon).", "RPBE relaxation and displacements, in VASP, in the small cell (73 atoms): 855 s on 16 vCPUs (AMD EPYC).", "r²SCAN single point at another spin, in VASP, in the small cell (73 atoms): 388 s on 32 vCPUs (AMD EPYC)."]}